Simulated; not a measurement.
{"formula": "AgCuAl2Se4", "space_group": "I-42m", "property": "electronic permittivity and Born charges", "method": {"name": "HSE06 perturbation theory, with the ions held, on the structure from r²SCAN", "program": "dft", "known_error": "In our tests of HSE06 on 19 crystals without moments, the electronic permittivity was typically 2% from the measured one, and at worst 35% too low."}, "notes": ["Those differ slightly, which adds to the error of any difference between the runs, and can by itself fail a check.", "The indices and the reflectance, at normal incidence, hold well below the gap and above the vibrations, and the polarisability is by Clausius and Mossotti's relation. A single permittivity is a mean over directions, and the single index and the reflectance follow from the mean electronic permittivity. The principal indices are listed lowest first, and the birefringence is their spread.", "Tensors have x along a and y in the plane of a and b, and a Born tensor is that of the atom at its site's listed position, with a row for each direction of the field.", "The structure's stability wasn't tested in HSE06.", "The remaining notes are on the crystal's structure and ground state.", "r²SCAN puts Cu's and Ag's filled d levels too high, so such a compound's gap is typically 0.6 to 1.1 eV too narrow, and can close."], "caution": "Some of these results are doubtful; see the notes after them.", "structure": {"cell": {"a": 5.595, "c": 11.775}, "sites": [["Ag", "2a", 0, 0, 0], ["Cu", "2b", 0, 0, 0.5], ["Al", "4d", 0, 0.5, 0.25], ["Se", "8i", 0.2346, 0.2346, 0.368]], "relaxed_in": "r²SCAN", "starting_structure": "a calculated one from the Alexandria database"}, "values": {"electronic_permittivity": 6.13, "refractive_index": 2.48, "principal_refractive_indices": [2.46, 2.46, 2.507], "birefringence": 0.047, "reflectance_below_the_gap": 0.18, "electronic_polarisability_Å3_per_formula_unit": 27.8, "electronic_permittivity_tensor": [[6.05, 0, 0], [0, 6.05, 0], [0, 0, 6.29]], "born_charges_e": [{"site": "Ag", "mean": 1.03, "tensor": [[0.97, 0, 0], [0, 0.97, 0], [0, 0, 1.14]]}, {"site": "Cu", "mean": 0.95, "tensor": [[0.86, 0, 0], [0, 0.86, 0], [0, 0, 1.13]]}, {"site": "Al", "mean": 2.54, "tensor": [[2.75, -0.06, 0], [0.06, 2.75, 0], [0, 0, 2.11]]}, {"site": "Se", "mean": -1.76, "tensor": [[-1.83, 0.58, 0.01], [0.58, -1.83, 0.01], [-0.02, -0.02, -1.62]]}]}, "ground_state": {"method": "r²SCAN", "program": "dft", "energy_above_hull_meV_per_atom": 34, "magnetic_order": "none"}, "notes_on_the_results": {"notes": ["The field's k-mesh was a little too coarse. So HSE06's response is corrected by two thirds of the change that r²SCAN shows from that mesh to a converged one, since HSE06's electronic permittivity changed by about that share in our tests. Uncorrected, the mean electronic permittivity is 6.00.", "Where the gap without exact exchange is narrow or closed, as it is here, HSE06's electronic permittivity can be far off."]}, "run_times": {"this_property": ["HSE06 single point (8 atoms, 75 k-points): 23 s on 16 vCPUs (AMD EPYC).", "HSE06 DFPT permittivity and Born charges with their ground state (8 atoms, 75 k-points): 7.9 min on 32 vCPUs (AMD EPYC).", "r²SCAN DFPT permittivity and Born charges with their ground state (8 atoms, 75 k-points): 3.9 min on 4 vCPUs (AMD EPYC).", "r²SCAN DFPT permittivity and Born charges with their ground state (8 atoms, 147 k-points, 8×8×8 k-mesh for the density and further k-points of its own for the field's response): 34 s on 16 vCPUs (AMD EPYC).", "Together these used 4.7 vCPU-hours."]}}